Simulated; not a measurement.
{"formula": "Na3HoEr2Te6", "space_group": "C2/m", "property": "effective masses", "method": {"name": "r²SCAN+rVV10 without spin–orbit coupling or phonons, as the bare bands' conductivity masses, averaged over each edge's carriers at 300 K", "program": "Our DFT code and BoltzTraP2 26.3.1", "known_error": "We have no test with 4f electrons in the core, and in our tests against HSE06 with spin–orbit coupling, r²SCAN's mean masses were 8% off for the electrons of 12 semiconductors and 13% off for the holes of nine, which were mostly too light."}, "notes": ["A carrier's mass is the harmonic mean over directions.", "The distance to the next band is the least at one k-point, among the states within 0.1 eV of the edge.", "Spin–orbit coupling on its heavy atoms can change the masses markedly.", "Real 4f levels, which are left out, can lie within the gap, and then take the place of a band edge.", "Coordinates of k are in the reciprocal axes of the conventional cell.", "The remaining notes are on the crystal's structure and ground state.", "Ho and Er are calculated as trivalent, with their 4f electrons held in the core, so those moments and levels are left out. Their PAW files are pslibrary's, regenerated with an added f projector that was set by agreement with VASP.", "The gap in r²SCAN+rVV10 is typically 20 to 30% too narrow, by our tests.", "With spin–orbit coupling a gap in r²SCAN+rVV10 is usually too narrow, so it needn't be nearer the real one than the gap without.", "The ground state's values with spin–orbit coupling are our DFT code's without it, plus the changes that VASP finds in r²SCAN, since our DFT code can't add it with our PAW files that hold 4f electrons in the core."], "caution": "The crystal's structure or ground state is in some doubt; see the notes after the results.", "values": {"electron_mass_mₑ": 0.45, "electron_masses_by_direction_mₑ": {"along b": 0.39, "along a": 0.39, "normal to the ab plane": 0.64}, "electron_density_of_states_mass_mₑ": 1.3, "effective_density_of_conduction_states_at_300_K_per_cm3": 3.6e+19, "conduction_bottom_at": "zone-boundary point k = (0, 1, 0)", "distance_to_the_next_conduction_band_eV": 0.31, "hole_mass_mₑ": 0.5, "hole_masses_by_direction_mₑ": {"along b": 0.36, "along a": 0.36, "normal to the ab plane": 2.5}, "hole_density_of_states_mass_mₑ": 1.0, "effective_density_of_valence_states_at_300_K_per_cm3": 2.6e+19, "valence_top_at": "Γ", "distance_to_the_next_valence_band_eV": 0.0}, "structure": {"cell": {"a": 7.553, "b": 13.079, "c": 7.838, "beta": 108.74}, "sites": [["Na", "2a", 0, 0, 0], ["Na", "4g", 0, 0.3337, 0], ["Ho", "2d", 0, 0.5, 0.5], ["Er", "4h", 0, 0.1668, 0.5], ["Te", "4i", 0.2436, 0, 0.7334], ["Te", "8j", 0.245, 0.3329, 0.7335]], "relaxed_in": "r²SCAN+rVV10", "starting_structure": "a calculated one from the Alexandria database"}, "ground_state": {"method": "r²SCAN+rVV10", "program": "our DFT code", "energy_above_hull_meV_per_atom": 0, "magnetic_order_without_4f_moments": "none"}, "notes_on_the_results": {"notes": ["Two bands meet at the valence top, to within 5 meV.", "The remaining notes are on the crystal's structure and ground state.", "The ground state's band edges weren't searched for again with spin–orbit coupling, so its gap with that may be too wide."]}, "run_times": {"this_property": ["Our DFT code, r²SCAN+rVV10 single point with band energies, 6 runs (12 atoms, 3×3×3 k-mesh): from 11 s (bands at 53 k-points) to 28 s (bands at 320 k-points) on 16 vCPUs (Intel Xeon), summing to 2.0 min.", "BoltzTraP2, band interpolation and Boltzmann transport (12 atoms, 6 bands, 765 irreducible k-points): 32 s on 4 vCPUs (AMD EPYC).", "Together these used 35 vCPU-minutes."]}}